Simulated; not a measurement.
{"formula": "BaIn2Se2S2", "space_group": "Cccm", "property": "refractive index and optical absorption", "method": {"name": "r²SCAN+rVV10 by independent particles, moved to HSE06's gap, without excitons, local fields, phonons or spin–orbit coupling", "program": "dft", "known_error": "In our tests on 54 crystals with direct gaps over 1.2 eV, it missed the refractive index measured below the gap by 3% on average, while Abbe numbers were about a quarter too high, and absorption near the edge was often only half the measured."}, "notes": ["The onsets share the error of HSE06's gap. In our tests on 150 semiconductors to which it gave 1 to 4 eV, HSE06 missed the measured gap by 0.3 eV on average, and was up to about 1 eV too narrow in ionic ones.", "The remaining notes are on the crystal's structure and ground state.", "The gap in r²SCAN+rVV10 is typically 20 to 30% too narrow, by our tests."], "caution": "Some of these results are doubtful; see the notes after them.", "structure": {"cell": {"a": 6.68, "b": 11.146, "c": 11.118}, "sites": [["Ba", "4a", 0, 0, 0.25], ["In", "8l", 0.0035, 0.2711, 0], ["Se", "8k", 0.25, 0.25, 0.3236], ["S", "8l", 0.2212, 0.0834, 0]], "relaxed_in": "r²SCAN+rVV10", "starting_structure": "a calculated one, made by putting other elements into a structure from the Materials Project or the Crystallography Open Database and relaxing it with the learned potential PET-OMat"}, "values": {"refractive_index_at_long_wavelengths": 2.34, "electronic_permittivity": 5.45, "refractive_index_at_589_nm": 2.47, "refractive_index_at_589_nm_by_polarisation": {"along a": 2.6, "along b": 2.35, "along c": 2.47}, "birefringence_at_long_wavelengths": 0.21, "birefringence_at_589_nm": 0.255, "abbe_number": 12, "onset_of_direct_absorption_at_1_per_μm_eV": 3.11, "onset_above_band_gap_eV": 0.09, "onset_of_direct_absorption_at_10_per_μm_eV": 3.74, "direct_absorption_at_589_nm_per_μm": 0, "efficiency_of_an_ideal_solar_cell_0.5_μm_thick_by_direct_absorption_percent": 3.5}, "ground_state": {"method": "r²SCAN+rVV10", "program": "dft", "energy_above_hull_meV_per_atom": 13, "magnetic_order": "none"}, "notes_on_the_results": {"notes": ["Every transition is moved up by 0.52 eV, which makes the least direct gap 3.02 eV, as in HSE06. That is also its band gap.", "The transition across r²SCAN+rVV10's least direct gap, at Γ, is allowed: its Kane energy 2|p|²/m is 2.45 eV, as a mean over polarisations (0.00 along a, 0.00 along b and 7.3 along c). Another strong transition lies only 0.11 eV higher, and isn't counted.", "Some polarisation reaches 1 per μm at 3.03 eV, and at 3.45 eV all of them do, a spread of 0.41 eV. By axis, it is first reached at 3.45 eV along a, 3.15 eV along b and 3.03 eV along c.", "Up to 10 eV, the mean ε₂, smoothed, has peaks of 7.8 at 4.8 eV, 8.8 at 6.4 eV and 8.8 at 7.1 eV.", "Sunlight (AM1.5G) offers 1.8 mA/cm² above the band gap of 3.02 eV, of which a film 500 nm thick on a mirror, with no reflection at its front, absorbs 1.4. With only the radiative loss of a perfect absorber with that gap, a film's efficiency would be 3.5%.", "Spin–orbit coupling, which is left out, narrows the band gap by 0.06 eV, and may move the onsets by as much."]}, "run_times": {"this_property": ["HSE06 single point with band energies (14 atoms, 24 k-points, bands at 3 k-points): 32 s on 16 vCPUs (AMD EPYC).", "r²SCAN+rVV10 single point with independent-particle optics, 2 runs (14 atoms, 48 k-points): 49 s (1 k-point for the optics, 37 empty bands) and 11 min (83 empty bands) on 4 vCPUs (AMD EPYC).", "Together these used 56 vCPU-minutes."]}}